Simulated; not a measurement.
{"formula": "CsK2Sc(PO4)2", "space_group": "P-3m1", "property": "spin–orbit splittings at the band edges", "method": {"name": "r²SCAN with spin–orbit coupling", "program": "dft", "known_error": "In our tests on 11 semiconductors with no atom heavier than tellurium, r²SCAN's split-off energies were typically 5% under the measured ones (in Carrier and Wei, arXiv:cond-mat/0403409), while its gaps are usually too narrow, and its spin splittings have had only one test against measurement (Sakano et al., arXiv:1205.3005)."}, "notes": ["The bands, and so the gap, were made self-consistent with spin–orbit coupling, with no atom moved.", "The crystal has an inversion, which with time reversal keeps every level twofold, so no band's spins are split.", "The remaining notes are on the crystal's structure and ground state.", "The gap in r²SCAN is typically 20 to 30% too narrow, by our tests."], "values": {"r²SCAN_gap_without_the_coupling_eV": 4.76, "r²SCAN_gap_with_the_coupling_eV": 4.75, "valence_top_at": "A", "conduction_bottom_at": "Γ", "valence_spin_splitting_meV": 0, "valence_spin_splitting_coefficient_α_eV_Å": 0, "conduction_spin_splitting_meV": 0, "conduction_spin_splitting_coefficient_α_eV_Å": 0}, "structure": {"cell": {"a": 5.507, "c": 7.863}, "sites": [["Cs", "1a", 0, 0, 0], ["K", "2d", "1/3", "2/3", 0.2563], ["Sc", "1b", 0, 0, 0.5], ["P", "2d", "1/3", "2/3", 0.7201], ["O", "2d", "1/3", "2/3", 0.9125], ["O", "6i", 0.1807, 0.8193, 0.6519]], "relaxed_in": "r²SCAN", "starting_structure": "a measured one from the Crystallography Open Database"}, "ground_state": {"method": "r²SCAN", "program": "dft", "energy_above_hull_meV_per_atom": 0, "magnetic_order": "none"}, "notes_on_the_results": {"notes": ["Without the coupling, the conduction edge at Γ has three levels within 298 meV. With it, the second pair of levels there lies 295 meV higher than the first, and the third 303 meV higher. The closest fit to one threefold level has a split-off energy of 12 meV. That doesn't count as a value, since unrelated levels can fit so small an energy by chance.", "Without the coupling, the valence edge isn't a threefold level that lies clear of the other bands, so it gets no split-off energy."]}, "run_times": {"this_property": ["r²SCAN+SOC single point with band energies (14 atoms, 48 k-points, with a search for the band edges over many further k-points): 6 s on 16 vCPUs (AMD EPYC)."]}}